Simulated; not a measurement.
{"formula": "VWMo2", "space_group": "Fm-3m", "property": "plasma frequency and Fermi velocity", "method": {"name": "r²SCAN", "program": "The DFT code and BoltzTraP2 26.3.1", "known_error": "In our tests on 28 metals, its plasma frequencies missed the measured ones by 13% in the median and were mostly too high, most of all in the magnets Fe and FeSn, at 1.7 and 2.6 times the measured."}, "notes": ["BoltzTraP2 interpolated the bands from 752 irreducible k-points. The sums over the Fermi surface are at 300 K, without spin–orbit coupling. The plasma frequency is Drude's, unscreened. All electrons are taken to have one mean free path λ, which isn't calculated. Correlations that make electrons heavier are left out."], "values": {"plasma_frequency_eV": 7.4, "rms_fermi_velocity_1e5_m_per_s": 8.42, "resistivity_times_mean_free_path_1e-16_ohm_m2": 7.92}, "structure": {"cell": {"a": 6.227}, "sites": [["V", "4a", 0, 0, 0], ["W", "4b", 0.5, 0.5, 0.5], ["Mo", "8c", 0.25, 0.25, 0.25]], "relaxed_in": "r²SCAN", "starting_structure": "a calculated one from the Open Quantum Materials Database"}, "ground_state": {"method": "r²SCAN", "program": "dft", "energy_above_hull_meV_per_atom": 0, "magnetic_order": "none"}, "notes_on_the_results": {"notes": ["On their own k-mesh, these sums have 0.45 states per eV and atom at the Fermi level."]}, "run_times": {"this_property": ["r²SCAN single point with band energies, 7 runs (4 atoms, 9×9×9 k-mesh): from 5 s (bands at 56 k-points) to 12 s (bands at 752 k-points) on 4 vCPUs (AMD EPYC), summing to 57 s.", "BoltzTraP2, band interpolation and Boltzmann transport, 4 runs (4 atoms, 5 bands): from 12 s (286 irreducible k-points) to 18 s (752 irreducible k-points) on 4 vCPUs (AMD EPYC), summing to 58 s.", "Together these used 7.7 vCPU-minutes."]}}